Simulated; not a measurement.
{"formula": "CdZnSe2", "space_group": "R3m", "property": "vacancy", "of": {"defect": "Se vacancy", "site": ["Se", "3a", 0, 0, 0.6161], "charge": 0}, "method": {"name": "r²SCAN+rVV10 supercell, relaxed in a fixed cell", "program": "dft", "known_error": "In 25 pure metals the vacancy's energy was 0.3 eV from the measured one on average and up to 1.1 eV off, and five vacancies other than O's in compounds with a gap were 0.2 to 1.1 eV too low; no alloy or metallic compound was checked, and of magnetic compounds only two oxides, whose O vacancies were 0.3 and 0.9 eV too high."}, "notes": ["It is in a supercell of 64 atoms that repeats every 11.7 Å.", "In the compound the chemical potential of Se is at most its element's, and wherever it is lower, the vacancy costs less by as much.", "Only the neutral defect was calculated, though in a crystal with a gap a charged one may cost less.", "An element's sites are numbered in the order in which the structure lists them.", "The remaining notes are on the crystal's structure and ground state.", "The gap in r²SCAN+rVV10 is typically 20 to 30% too narrow, by our tests."], "values": {"formation_energy_with_its_atom_put_in_its_element_eV": 2.18, "the_same_with_no_atom_moved_eV": 3.83, "element_as": "trigonal Se (space group P3_121)", "change_of_net_moment_muB": 0.0}, "structure": {"cell": {"a": 4.135, "c": 20.51}, "sites": [["Cd", "3a", 0, 0, 0], ["Zn", "3a", 0, 0, 0.4974], ["Se", "3a", 0, 0, 0.1282], ["Se", "3a", 0, 0, 0.6161]], "relaxed_in": "r²SCAN+rVV10", "starting_structure": "a calculated one from the Materials Project"}, "ground_state": {"method": "r²SCAN+rVV10", "program": "dft", "energy_above_hull_meV_per_atom": 27, "magnetic_order": "none"}, "notes_on_the_results": {"notes": ["Of the sites that DFT relaxed, the cheapest is Se2.", "Relaxing moves the nearest atoms: 1 Zn by 0.53 Å outwards; 3 Cd by 0.67 Å inwards. The distances that shorten by 0.4 Å or more, to under 3.6 Å, are 3 Cd–Cd from 4.14 to 2.95 Å.", "The crystal's gap in r²SCAN+rVV10 is 1.18 eV, and the vacancy leaves no level deep in it, and no free electrons or holes. Its filled levels lie in the valence band or near it, so any electrons that it frees lie that low, which doesn't rule out a deep donor.", "A learned potential (PET-OMat) gave DFT its first guess, and found no other low minimum by pushing the atoms around this vacancy. From the undistorted crystal, DFT reached the same energy. A further site was relaxed only with that potential, which puts Se1 higher, though it can misrank them.", "The remaining notes are on the crystal's structure and ground state.", "Another structure of this formula, one built by analogy in space group I-42d, lies 23 meV per atom below the crystal."]}, "run_times": {"this_property": ["The learned potential PET-OMat, relaxations of a supercell with a vacancy (63 atoms, 2 defect positions): 27 s on 16 vCPUs (Intel Xeon).", "r²SCAN+rVV10 relaxation in a fixed cell, 3 runs (4 k-points): from 36 s (63 atoms, 9 steps) to 53 s (63 atoms, 5 steps) on 16 vCPUs (Intel Xeon), summing to 2.1 min.", "r²SCAN+rVV10 single point, 5 runs (63 atoms): from 39 s (4 k-points, spin-polarised) to 51 s (3×3×3 k-mesh) on 16 vCPUs (Intel Xeon), summing to 3.8 min.", "r²SCAN+rVV10 single point, 3 runs: from 6 s (4 atoms, 64 k-points) to 55 s (63 atoms, 4 k-points) on 4 vCPUs (Intel Xeon), summing to 71 s.", "Together these used 1.8 vCPU-hours.", "Its runs, timed or not, include those on the perfect crystal, but not any shared ones behind its element's energy."]}}